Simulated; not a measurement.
{"formula": "SrSi7N10", "space_group": "Pc", "property": "point defect", "of": {"defect": "interstitial Si"}, "method": {"name": "DD-RSH-CAM supercell at one k-point, with the atoms held where r²SCAN left them after a search in PBEsol, and corrected for its size", "program": "VASP 6.6.1, with our DFT code for the band gap and the permittivities, and pydefect 0.10.1 for the correction"}, "notes": ["Charges from +4 to −4 were calculated, in a supercell of 72 atoms whose images lie 9.6 Å apart. There, at one mean-value k-point, away from Γ, VASP relaxed 30 defect structures with PBEsol, and then, with r²SCAN, the best at each charge that the defect held. A relaxation stops, often at its first step in the second functional, once it is predicted to gain under 4 meV more in the first or 8 meV in the second, and that gain is counted. One that runs out of steps may have up to 50 meV left. The size correction (after Kumagai and Oba) uses a static permittivity of 9 to 25 by axis.", "Each charge's spin was chosen at a k-point that splits degenerate levels, and in PBEsol unless another came close there, so a higher one may be the true one. Only its likeliest places were calculated, so a lower one may have been missed. Only the nearest neighbours are listed, so longer bonds may be left out.", "The remaining notes are on the crystal's structure and ground state.", "The gap in r²SCAN is typically 20 to 30% too narrow, by our tests."], "caution": "Some of these results are doubtful; see the notes after them.", "structure": {"cell": {"a": 6.835, "b": 6.729, "c": 9.61, "beta": 106.11}, "sites": [["Sr", "2a", 0.005, 0.0507, 0.0054], ["Si", "2a", 0.1015, 0.3761, 0.3556], ["Si", "2a", 0.2852, 0.3654, 0.6721], ["Si", "2a", 0.4121, 0.0258, 0.3372], ["Si", "2a", 0.467, 0.3708, 0.9773], ["Si", "2a", 0.5972, 0.0267, 0.649], ["Si", "2a", 0.6548, 0.3805, 0.2811], ["Si", "2a", 0.8419, 0.395, 0.5913], ["N", "2a", 0.0635, 0.3821, 0.532], ["N", "2a", 0.2037, 0.156, 0.3335], ["N", "2a", 0.2471, 0.416, 0.8405], ["N", "2a", 0.3827, 0.1317, 0.6879], ["N", "2a", 0.4524, 0.4619, 0.1411], ["N", "2a", 0.5043, 0.1175, 0.9931], ["N", "2a", 0.6319, 0.1298, 0.3006], ["N", "2a", 0.6644, 0.4986, 0.4406], ["N", "2a", 0.7952, 0.1659, 0.6437], ["N", "2a", 0.872, 0.422, 0.2263]], "relaxed_in": "r²SCAN", "starting_structure": "a calculated one from the Materials Project"}, "values": {"host_band_gap_eV": 6.33, "stable_charges": [4, 3, 2, 1, 0, -2, -4], "transition_levels": [{"charges": "+4/+3", "above_valence_band_eV": 1.04, "below_conduction_band_eV": 5.29}, {"charges": "+3/+2", "above_valence_band_eV": 1.54, "below_conduction_band_eV": 4.8}, {"charges": "+2/+1", "above_valence_band_eV": 3.58, "below_conduction_band_eV": 2.75}, {"charges": "+1/0", "above_valence_band_eV": 4.33, "below_conduction_band_eV": 2.0}, {"charges": "0/-2", "above_valence_band_eV": 5.1, "below_conduction_band_eV": 1.23}, {"charges": "-2/-4", "above_valence_band_eV": 5.62, "below_conduction_band_eV": 0.71}]}, "ground_state": {"method": "r²SCAN", "program": "our DFT code", "energy_above_hull_meV_per_atom": 16, "magnetic_order": "none"}, "notes_on_the_results": {"notes": ["VASP then ran DD-RSH-CAM on nine of the defect's structures and on the perfect cell, with the atoms held. Those are the states that were stable in r²SCAN or might become so, and the hybrid hasn't tested any other charge. The valence-band top is the perfect cell's highest level, moved by r²SCAN's step from its k-point to the true top, and the gap of 6.3 eV is DD-RSH-CAM's by our DFT code. DD-RSH-CAM's share of exact exchange falls from 100% at short range to 25% at long range, which is the inverse of the crystal's electronic permittivity, and is half way between at 0.3 Å.", "As the Fermi level rises through the gap, the defect's charge goes from +4 to +3, then +2, then +1, then 0, then −2, then −4. (+4/+3) lies 1.04 eV above the valence-band top and 5.29 eV below the conduction-band bottom. (+3/+2) lies 1.54 eV above the valence-band top and 4.80 eV below the conduction-band bottom. (+2/+1) lies 3.58 eV above the valence-band top and 2.75 eV below the conduction-band bottom. (+1/0) lies 4.33 eV above the valence-band top and 2.00 eV below the conduction-band bottom. (0/−2) lies 5.10 eV above the valence-band top and 1.23 eV below the conduction-band bottom. It takes more than one electron at once (negative U), and there the charge −1 lies 0.22 eV higher. (−2/−4) lies 5.62 eV above the valence-band top and 0.71 eV below the conduction-band bottom. It takes more than one electron at once (negative U), and there the charge −3 lies 0.93 eV higher.", "Counting from the valence-band top, the study from r²SCAN's energies, in HSE06's gap of 5.3 eV, has (+4/+3) at 0.41 eV; (+3/+2) at 1.09 eV; (+2/+1) at 2.80 eV; (+1/0) at 3.59 eV; (0/−2) at 4.31 eV; (−2/−4) at 4.85 eV. That puts (+4/+3) 4.91 eV, (+3/+2) 4.24 eV, (+2/+1) 2.52 eV, (+1/0) 1.74 eV, (0/−2) 1.01 eV and (−2/−4) 0.47 eV below HSE06's conduction-band bottom.", "At a charge of +2, it has 3 N at 1.81 to 1.98 Å, and one Sr atom has moved 1.4 Å away from it. At a charge of +1, with one unpaired electron and 62% of the atoms' spin on one Si, it has 2 N at 1.87 to 1.91 Å, and 2 Sr atoms have moved 0.8 to 0.9 Å away from it. At a charge of +3, with one unpaired electron and 63% of the atoms' spin on one Si and one N, it has 3 N at 1.76 to 1.92 Å, and one Sr atom has moved 1.4 Å away from it. At a charge of 0, it has 2 N at 1.90 to 2.02 Å, and 2 Sr atoms have moved 0.7 to 0.8 Å away from it. At a charge of +4, it has 3 N at 1.70 to 1.81 Å, and one Sr atom has moved 1.2 Å away from it.", "At a charge of +2, DD-RSH-CAM leaves a force of 0.8 eV/Å, net of any in the perfect cell, on an atom, so that state might gain up to some tenths of an eV by relaxing.", "In the study in r²SCAN, the last hole at a charge of +4 is bound hardly more deeply, if at all, than one that traps itself in the perfect crystal, which gains 0.60 eV with its self-interaction avoided. So it may belong or pass to the host, and that charge may not be stable. In the study in r²SCAN, the last electron at a charge of −4 is bound hardly more deeply, if at all, than one that traps itself in the perfect crystal, which gains perhaps 0.70 eV with its self-interaction avoided. So it may belong or pass to the host, and that charge may not be stable."], "on_the_method": {"known_error": "This sort of defect wasn't checked systematically, but donors' levels deeper than 0.1 eV were 0.4 eV from measured ones on average, and anion vacancies' 0.2 eV."}}, "run_times": {"this_property": ["Our DFT code, r²SCAN DFPT permittivity and Born charges with their ground state (36 atoms, 24 k-points, further k-points of its own for the field's response): 27 s on 16 vCPUs (AMD EPYC).", "Our DFT code, RPA@r²SCAN dielectric matrix at one q-point with its ground state (36 atoms, 2 k-points, 1,771 empty bands, 150 eV screening cutoff): 76 s on 16 vCPUs (AMD EPYC).", "Our DFT code, DD-RSH-CAM single point (36 atoms, 12 k-points): 1.8 min on 16 vCPUs (AMD EPYC).", "Our DFT code, DD-RSH-CAM's screened stand-in single point with band energies (36 atoms, 12 k-points, bands at 1 k-point): 2.3 min on 16 vCPUs (AMD EPYC).", "Our DFT code, r²SCAN single point (36 atoms, 24 k-points): 22 s on 4 vCPUs (AMD EPYC).", "Our DFT code, HSE06 single point with band energies (36 atoms, 12 k-points, bands at 1 k-point): 1.8 min on 16 vCPUs (AMD EPYC).", "Our DFT code, r²SCAN single point with band energies (36 atoms, 48 k-points, bands at 4 k-points): 13 s on 16 vCPUs (AMD EPYC).", "Our DFT code, r²SCAN DFPT Γ-point phonons, permittivity and Born charges with their ground state (36 atoms, 24 k-points, further k-points of its own for the field's response): 1.7 min on 16 vCPUs (AMD EPYC).", "pydefect, finite-size charge corrections, 41 runs: 2 to 4 s each on 4 vCPUs (AMD EPYC), summing to 1.9 min.", "Its runs, timed or not, include those on the perfect crystal, and the semilocal search for the defect's structures."]}}